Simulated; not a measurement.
{"material": "amorphous SiO₂/largely crystalline HfO₂ with an oxide layer of 75% Y and 25% Ge", "family": "dipole layers between amorphous silica and largely crystalline hafnia", "design": {"dopant": "Y", "codopant": "Ge", "share": 25}, "added_cations_1e14_per_cm2": {"Ge": 1.81, "Y": 5.44}, "method": "Learned potentials made this structure. NEP89 quenched the two films, and PET-MAD relaxed them, and then, with every mass set to 25 u, melted the middle of the stack at 5000 K, held it at 3200 K for 4.5 ps, cooled it to 1400 K in 9 ps and then to 100 K, and relaxed it. r²SCAN at 500 eV (PAW, Γ point, dipole correction) then relaxed it for up to 12 steps, towards 0.12 eV/Å. Atoms tagged 0 stayed where the potentials put them, and those tagged 2 moved as one body. The undoped stacks' and crystalline oxides' values were calculated beforehand in the DFT code, with the same PAW files. A threshold shift is the vacuum step of a blank, which is the same stack with a layer of HfO₂, less this stack's.", "check_against_measurements": "This method missed its check: for six elements, differences between mean shifts were 0.32 V off, where 0.25 was allowed and predicting no change gives 0.44. That supports a large change's direction, and not its size. The other quantities are unchecked. No measured shift was compared for Ge. Measured with Y alone, in other stacks: −0.14 V for 0.1 nm of its oxide, and −0.22 V for 0.7 nm (Zheng et al., IEEE Transactions on Electron Devices, 2022).", "limits": "There is no silicon channel, gate metal or fixed charge, and the layer was put at the interface by hand. The potentials have no explicit long-range electrostatics. PET-MAD's energies favour large dipoles more than r²SCAN's do, so it probably exaggerates differences between layers. The slab's free faces can set its gap. The melt's height is fixed by an assumed volume for each oxide, which the added thickness mostly repeats.", "note": "This is one small glass. Its step scatters from glass to glass by 0.6 to 1.2 V, depending on the layer, so only the mean of many is a prediction. A state's shares are as the DFT code divides it among the atoms, and another division would give other shares.", "zero_of_the_shifts": "The blank only adds HfO₂ to HfO₂, which should shift nothing, yet its vacuum step lies 0.26 ± 0.05 V from that of the stack with no layer, for an unknown cause. So the zero of these shifts is unsure by about that much, and those from the blank were mostly more negative than the measured ones.", "threshold_shift_of_all_cells_V": {"mean": -0.322, "standard_error": 0.075, "cells": 128, "mean_from_the_stack_with_no_layer": -0.057}, "r2SCAN": {"vacuum_step_hafnia_less_silica_eV": -1.165, "slab_gap_eV": 3.959, "highest_filled_state_shares": {"Si": 0.0, "O": 0.95, "Hf": 0.04, "Ge": 0.0, "Y": 0.0}, "lowest_empty_state_shares": {"Si": 0.02, "O": 0.58, "Hf": 0.07, "Ge": 0.28, "Y": 0.05}, "threshold_shift_V": -0.701, "largest_force_left_eV_per_angstrom": 0.335, "dopants": {"Ge": {"effective_coordination_number": 4.29, "oxygen_bond_angstrom": 1.781, "share_of_its_oxygens_on_Si": 0.44, "share_of_its_oxygens_on_Hf": 0.44}, "Y": {"effective_coordination_number": 5.19, "oxygen_bond_angstrom": 2.285, "share_of_its_oxygens_on_Si": 0.52, "share_of_its_oxygens_on_Hf": 0.56}}, "Si_O_Si_bridges": 39, "oxygens_on_one_Si": 18, "O_O_bonds": 0}, "structure_from_the_learned_potentials": {"cell_angstrom": [10.5, 10.5, 29.0], "elements": "Si O O O O Si O Si O O O O O O O O Si O O O O Si Si O Si Si Si Si O O O O O O O O O Si O O O Si Si O O O Si O Si Si Si Si O O Si O O O O O O O Si Si O O Si Si O Si O O O O O O O Hf O O O O O O Hf Hf Hf Hf Hf Hf Hf O O Hf Hf Hf Hf Hf Hf Hf Hf Hf Hf O O O O O Hf O O O Hf O O Hf O O O O O O O O O O O O O Hf O O Hf O O O O O Hf O O O O O O O O Ge O O O Y Y O Y Y Ge Y O O O Y O O O", "tags": "000001100110010111111111100010001000000110111110011101001001010011111110221112121112121112222121111112212212211121221112221222122211222211122112111111111111111111111", "positions_angstrom": [[9.438, 1.567, 7.287], [3.667, 6.087, 7.447], [10.252, 8.343, 5.667], [7.912, 2.169, 7.44], [0.241, 3.894, 8.568], [0.473, 8.772, 16.39], [7.812, 4.619, 13.127], [0.986, 3.529, 7.195], [6.335, 0.138, 7.202], [5.945, 7.971, 12.027], [4.765, 0.425, 11.334], [3.45, 8.221, 8.97], [4.907, 9.695, 5.31], [1.524, 2.196, 10.48], [9.073, 8.654, 8.166], [2.038, 3.944, 12.468], [1.107, 5.263, 12.204], [7.48, 0.462, 11.06], [0.839, 5.364, 10.605], [4.466, 10.472, 13.974], [2.808, 9.21, 12.338], [6.288, 7.942, 10.416], [8.088, 3.701, 11.78], [7.233, 8.836, 18.202], [10.112, 4.942, 9.632], [6.342, 1.71, 7.557], [2.511, 9.424, 8.38], [1.383, 8.343, 5.87], [0.171, 6.657, 18.424], [2.467, 2.821, 7.317], [5.47, 8.047, 7.25], [5.261, 2.635, 6.741], [10.252, 4.915, 12.964], [9.355, 0.16, 6.507], [1.267, 4.969, 6.521], [10.402, 2.577, 6.431], [9.43, 6.233, 8.907], [3.481, 10.419, 5.722], [10.253, 1.352, 8.681], [1.766, 10.295, 9.508], [5.424, 6.803, 9.566], [2.72, 5.62, 6.2], [5.164, 3.688, 11.948], [8.964, 4.233, 10.536], [5.936, 1.548, 9.158], [5.975, 9.375, 9.717], [2.556, 2.667, 11.629], [7.583, 8.795, 5.922], [6.082, 9.27, 6.386], [6.027, 0.391, 10.31], [3.731, 0.038, 12.553], [9.248, 7.734, 9.502], [2.229, 6.995, 5.436], [10.229, 0.396, 11.129], [9.071, 9.065, 6.578], [2.196, 9.582, 5.151], [2.769, 1.425, 12.692], [1.453, 8.596, 7.476], [3.56, 4.339, 5.534], [7.846, 7.647, 10.32], [3.37, 10.364, 7.362], [10.342, 8.183, 10.581], [4.518, 7.212, 8.259], [3.714, 2.834, 6.22], [8.77, 2.319, 12.313], [9.005, 10.309, 13.222], [8.811, 0.748, 11.932], [10.366, 3.792, 16.476], [3.975, 3.12, 10.993], [0.684, 0.934, 9.916], [5.264, 2.898, 13.373], [3.457, 1.497, 5.291], [0.274, 9.842, 21.822], [3.778, 2.068, 22.03], [8.999, 0.758, 19.922], [1.575, 3.6, 16.666], [5.8, 2.676, 16.092], [7.277, 0.596, 23.411], [3.825, 3.679, 18.068], [7.273, 9.842, 21.824], [5.38, 6.008, 19.747], [9.153, 8.769, 20.03], [2.027, 3.433, 20.057], [5.525, 7.003, 23.842], [7.18, 4.898, 19.716], [3.776, 0.594, 23.409], [8.956, 2.286, 18.518], [7.247, 10.162, 19.646], [2.021, 7.534, 18.384], [2.025, 8.433, 22.306], [9.026, 3.186, 22.326], [9.024, 4.56, 23.796], [2.027, 1.746, 23.846], [7.033, 7.845, 13.953], [5.526, 8.433, 22.306], [0.341, 10.25, 19.73], [2.217, 2.139, 18.465], [5.683, 2.246, 18.034], [8.818, 7.488, 18.429], [3.774, 4.838, 19.81], [3.87, 9.939, 19.737], [7.275, 5.853, 23.421], [3.775, 5.853, 23.42], [5.543, 8.738, 20.195], [9.025, 7.002, 23.842], [5.524, 9.807, 23.773], [10.104, 4.092, 18.07], [2.023, 4.56, 23.795], [5.526, 3.185, 22.327], [7.332, 6.203, 18.078], [5.257, 6.997, 14.504], [3.752, 4.328, 15.186], [0.275, 5.852, 23.419], [3.725, 8.725, 18.181], [3.773, 4.593, 21.841], [0.276, 0.596, 23.41], [5.438, 0.715, 19.48], [7.431, 1.01, 17.908], [0.361, 1.422, 18.385], [0.274, 4.594, 21.84], [5.525, 4.561, 23.795], [7.276, 4.595, 21.84], [1.967, 8.708, 20.176], [0.276, 2.071, 22.031], [9.028, 9.805, 23.774], [2.024, 7.002, 23.84], [3.455, 6.106, 17.595], [3.776, 7.316, 22.025], [0.274, 7.316, 22.023], [9.026, 8.432, 22.307], [8.882, 6.047, 20.079], [9.041, 3.48, 20.222], [2.027, 3.185, 22.326], [9.026, 1.745, 23.848], [7.275, 7.316, 22.024], [7.277, 2.071, 22.032], [10.002, 5.006, 15.521], [0.823, 9.331, 17.959], [0.127, 5.094, 19.79], [5.528, 1.745, 23.849], [2.026, 9.808, 23.775], [2.092, 5.983, 19.844], [2.271, 0.717, 19.858], [3.771, 9.841, 21.822], [9.379, 8.452, 16.648], [1.574, 7.615, 16.334], [9.138, 7.377, 13.472], [9.092, 5.653, 14.083], [5.45, 3.443, 20.132], [1.741, 6.665, 12.719], [9.538, 2.401, 16.304], [4.17, 1.822, 14.985], [5.905, 4.738, 14.587], [7.612, 6.158, 15.034], [0.372, 8.675, 12.561], [5.539, 7.492, 18.14], [3.088, 4.64, 16.701], [3.933, 7.176, 12.815], [3.706, 1.304, 17.375], [4.915, 5.215, 12.447], [0.398, 9.804, 15.156], [8.796, 0.043, 15.462], [7.268, 3.525, 18.271], [7.113, 9.351, 15.074], [6.588, 3.492, 11.184]]}, "structure_after_r2SCAN": {"cell_angstrom": [10.5, 10.5, 29.0], "elements": "Si O O O O Si O Si O O O O O O O O Si O O O O Si Si O Si Si Si Si O O O O O O O O O Si O O O Si Si O O O Si O Si Si Si Si O O Si O O O O O O O Si Si O O Si Si O Si O O O O O O O Hf O O O O O O Hf Hf Hf Hf Hf Hf Hf O O Hf Hf Hf Hf Hf Hf Hf Hf Hf Hf O O O O O Hf O O O Hf O O Hf O O O O O O O O O O O O O Hf O O Hf O O O O O Hf O O O O O O O O Ge O O O Y Y O Y Y Ge Y O O O Y O O O", "tags": "000001100110010111111111100010001000000110111110011101001001010011111110221112121112121112222121111112212212211121221112221222122211222211122112111111111111111111111", "positions_angstrom": [[9.438, 1.567, 7.287], [3.667, 6.087, 7.447], [10.252, 8.343, 5.667], [7.912, 2.169, 7.44], [0.241, 3.894, 8.568], [0.626, 9.612, 15.668], [7.983, 4.74, 12.965], [0.986, 3.529, 7.195], [6.335, 0.138, 7.202], [5.982, 8.138, 11.967], [5.026, 0.552, 11.423], [3.45, 8.221, 8.97], [4.907, 9.695, 5.31], [1.577, 2.253, 10.398], [9.073, 8.654, 8.166], [2.136, 4.088, 12.315], [1.268, 5.431, 11.968], [7.659, 0.572, 10.601], [1.023, 5.469, 10.371], [4.518, 10.852, 14.043], [3.04, 9.376, 12.365], [6.305, 7.993, 10.358], [8.15, 3.743, 11.682], [7.482, 9.68, 17.544], [10.187, 4.978, 9.591], [6.342, 1.71, 7.557], [2.511, 9.424, 8.38], [1.383, 8.343, 5.87], [0.385, 7.477, 17.72], [2.467, 2.821, 7.317], [5.47, 8.047, 7.25], [5.261, 2.635, 6.741], [10.356, 5.144, 12.63], [9.355, 0.16, 6.507], [1.267, 4.969, 6.521], [10.402, 2.577, 6.431], [9.43, 6.233, 8.907], [3.481, 10.419, 5.722], [10.253, 1.352, 8.681], [1.778, 10.308, 9.528], [5.468, 6.827, 9.537], [2.72, 5.62, 6.2], [5.24, 3.945, 11.702], [9.134, 4.155, 10.492], [5.82, 1.601, 9.104], [5.938, 9.414, 9.662], [2.66, 2.823, 11.452], [7.583, 8.795, 5.922], [6.082, 9.27, 6.386], [6.078, 0.438, 10.202], [3.9, 0.236, 12.568], [9.281, 7.748, 9.486], [2.229, 6.995, 5.436], [10.281, 0.471, 11.202], [9.071, 9.065, 6.578], [2.196, 9.582, 5.151], [2.924, 1.618, 12.539], [1.453, 8.596, 7.476], [3.56, 4.339, 5.534], [7.879, 7.72, 10.321], [3.37, 10.364, 7.362], [10.439, 8.243, 10.457], [4.518, 7.212, 8.259], [3.714, 2.834, 6.22], [8.654, 2.305, 12.302], [8.409, 10.273, 13.016], [8.729, 0.769, 11.786], [10.691, 4.433, 15.888], [4.034, 3.345, 10.767], [0.706, 0.977, 9.912], [5.27, 3.195, 13.141], [3.457, 1.497, 5.291], [0.471, 10.776, 21.134], [3.975, 3.002, 21.342], [9.174, 1.608, 19.269], [1.872, 4.082, 15.86], [5.704, 3.376, 15.67], [7.474, 1.53, 22.722], [3.944, 4.453, 17.429], [7.47, 10.776, 21.135], [5.546, 6.919, 18.782], [9.364, 9.621, 19.394], [2.194, 4.37, 19.445], [5.722, 7.936, 23.153], [7.33, 5.84, 18.982], [3.973, 1.528, 22.721], [9.154, 3.117, 17.904], [7.417, 10.972, 19.019], [2.233, 8.405, 17.663], [2.222, 9.367, 21.618], [9.223, 4.12, 21.638], [9.22, 5.494, 23.107], [2.223, 2.68, 23.158], [7.305, 8.307, 13.622], [5.722, 9.366, 21.618], [0.528, 11.068, 19.064], [2.334, 2.97, 18.006], [5.844, 3.113, 17.644], [9.025, 8.306, 17.818], [3.966, 5.815, 19.092], [4.083, 10.811, 18.968], [7.471, 6.786, 22.732], [3.972, 6.787, 22.732], [5.731, 9.706, 19.557], [9.221, 7.935, 23.153], [5.721, 10.741, 23.085], [10.638, 4.762, 17.495], [2.22, 5.494, 23.107], [5.723, 4.118, 21.639], [7.581, 7.051, 17.315], [5.526, 7.444, 14.544], [3.84, 5.311, 14.475], [0.472, 6.786, 22.731], [4.01, 9.456, 17.469], [3.97, 5.526, 21.153], [0.473, 1.53, 22.721], [5.707, 1.632, 19.012], [7.596, 1.827, 17.24], [0.545, 2.179, 17.744], [0.471, 5.528, 21.152], [5.722, 5.495, 23.106], [7.472, 5.528, 21.152], [2.177, 9.594, 19.432], [0.472, 3.005, 21.342], [9.225, 10.739, 23.086], [2.221, 7.936, 23.151], [3.436, 6.831, 16.907], [3.972, 8.25, 21.336], [0.471, 8.249, 21.334], [9.222, 9.365, 21.618], [9.071, 6.903, 19.383], [9.258, 4.371, 19.531], [2.224, 4.119, 21.638], [9.223, 2.678, 23.16], [7.472, 8.249, 21.335], [7.474, 3.004, 21.344], [10.376, 5.774, 15.096], [0.985, 10.154, 17.226], [0.373, 5.972, 19.125], [5.725, 2.679, 23.16], [2.223, 10.741, 23.086], [2.29, 6.93, 19.223], [2.393, 1.577, 19.37], [3.967, 10.775, 21.133], [9.56, 9.153, 15.969], [1.772, 8.507, 15.532], [9.366, 7.728, 13.119], [9.272, 6.024, 13.698], [5.634, 4.38, 19.434], [1.898, 6.832, 12.473], [9.665, 3.202, 15.756], [4.084, 2.283, 14.723], [6.132, 5.057, 14.298], [7.794, 6.548, 14.576], [0.665, 8.841, 12.352], [5.834, 8.356, 16.732], [3.208, 5.353, 16.034], [4.033, 7.285, 12.954], [3.883, 1.895, 17.187], [5.112, 5.504, 12.146], [0.355, 10.607, 14.439], [8.529, 0.498, 15.257], [7.469, 4.37, 17.614], [6.972, 9.572, 15.035], [6.678, 3.632, 11.001]]}, "run_times": ["melt and quench of 2 cells with the learned potential PET-MAD, 64 runs (165 atoms): 2,286 to 6,324 s each on 4 vCPUs (AMD EPYC, Intel Xeon).", "r²SCAN relaxation, 128 runs (165 atoms): 93 to 1,275 s each on 16 vCPUs (AMD EPYC, Intel Xeon).", "HSE06 single point, 4 runs (165 atoms): 415 to 929 s each on 16 vCPUs (AMD EPYC, Intel Xeon)."]}